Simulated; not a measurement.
{"formula": "UB4O8", "space_group": "C2/c", "property": "dielectric response", "method": {"name": "r²SCAN+U (U = 1 eV on uranium) finite displacements for the vibrations and the Born charges, by forces and Berry phases, and HSE06 perturbation theory for the electronic permittivity, at 0 K, in its magnetic order", "program": "dft", "known_error": "In our tests of this method on magnetic insulators in which HSE06 gave a value, most of them with a U, the electronic permittivity was typically 5% from the measured one (12 crystals, whose mean errors reached 10%), and the static one typically 7% (15, many measured at room temperature, whose mean errors reached 21%)."}, "notes": ["Perturbation theory here doesn't take r²SCAN with spin, so the electronic permittivity is HSE06's, on the same structure.", "The indices and the reflectance, at normal incidence, hold well below the gap and above the vibrations, and the polarisability is by Clausius and Mossotti's relation. A single permittivity is a mean over directions, and the single index and the reflectance follow from the mean electronic permittivity. The principal indices are listed lowest first, and the birefringence is their spread.", "Tensors have x along a and y in the plane of a and b, and a Born tensor is that of the atom at its site's listed position, with a row for each direction of the field. An element's sites are numbered in the structure's order.", "The listed frequencies are harmonic, at Γ and transverse, with each degenerate set given once. Stability away from Γ wasn't calculated.", "The values leave out spin–orbit coupling.", "The remaining notes are on the crystal's structure and ground state.", "The ground state's moments on uranium are the spins alone, without the orbital moments that spin–orbit coupling brings. The real moments on uranium, and their order, may be quite different, or they may vanish.", "In our tests on UO₂, CeO₂ and CeF₃, the gap in r²SCAN+U was about 1 to 3 eV too narrow (against the measured gaps in Chen and Kaltsoyannis, J. Phys. Chem. C 126, 11426, 2022; Lukens et al., Chemical Science, 2023; and Itoh et al., Journal of Luminescence, 2009).", "r²SCAN+U can choose the wrong magnetic order, or give one to a crystal that really has none."], "caution": "Some of these results are doubtful; see the notes after them.", "values": {"static_permittivity": 12.4, "electronic_permittivity": 3.64, "ionic_permittivity": 8.78, "refractive_index": 1.91, "principal_refractive_indices": [1.883, 1.886, 1.954], "birefringence": 0.071, "reflectance_below_the_gap": 0.097, "electronic_polarisability_Å3_per_formula_unit": 12.4, "static_permittivity_tensor": [[11.6, 0, -2.4], [0, 10.7, 0], [-2.4, 0, 15.0]], "electronic_permittivity_tensor": [[3.58, 0, -0.07], [0, 3.54, 0], [-0.07, 0, 3.8]], "born_charges_e": [{"site": "U", "mean": 5.45, "tensor": [[5.09, 0, -0.9], [0, 4.83, 0], [-0.64, 0, 6.43]]}, {"site": "B1", "mean": 2.56, "tensor": [[2.57, -0.17, 0.27], [0.25, 2.61, 0.1], [0.07, 0.01, 2.49]]}, {"site": "B2", "mean": 2.75, "tensor": [[3.11, -0.16, 0.21], [0.04, 2.51, -0.08], [-0.09, -0.03, 2.64]]}, {"site": "O1", "mean": -2.25, "tensor": [[-2.36, -0.19, 0.72], [-0.42, -1.86, -0.23], [0.75, -0.44, -2.51]]}, {"site": "O2", "mean": -1.96, "tensor": [[-2.46, -0.16, 0.55], [-0.26, -1.42, -0.2], [0.63, -0.28, -2.01]]}, {"site": "O3", "mean": -1.9, "tensor": [[-1.41, 0.04, -0.48], [-0.02, -2.26, 0.28], [-0.43, 0.29, -2.04]]}, {"site": "O4", "mean": -1.92, "tensor": [[-1.99, -0.38, -0.82], [-0.38, -2.0, 0.15], [-0.61, 0.26, -1.78]]}], "infrared_active_frequencies_cm-1": [138, 145, 206, 226, 249, 331, 357, 377, 397, 412, 417, 467, 489, 530, 553, 611, 641, 654, 698, 738, 747, 779, 811, 813, 847, 908, 910, 955, 975, 1005, 1039, 1040, 1076, 1112, 1123, 1188], "permittivity_that_each_adds": [2.79, 1.31, 1.05, 0.07, 0.39, 0.11, 0.05, 0.0, 0.36, 0.02, 0.1, 0.03, 0.01, 0.1, 0.05, 0.04, 0.01, 0.0, 0.3, 0.01, 0.03, 0.23, 0.0, 0.34, 0.0, 0.0, 0.55, 0.04, 0.07, 0.23, 0.08, 0.15, 0.04, 0.18, 0.01, 0.04], "other_optical_frequencies_cm-1": [89, 100, 151, 197, 213, 221, 237, 308, 322, 338, 372, 402, 413, 423, 477, 533, 539, 541, 569, 586, 655, 693, 711, 741, 789, 817, 829, 878, 899, 952, 971, 984, 1000, 1009, 1039, 1063, 1114, 1179, 1187], "highest_polar_longitudinal_frequency_cm-1": 1279}, "structure": {"cell": {"a": 15.898, "b": 4.222, "c": 7.264, "beta": 114.11}, "sites": [["U", "4e", 0, 0.1632, 0.25], ["B", "8f", 0.1402, 0.3129, 0.9959], ["B", "8f", 0.1951, 0.1963, 0.7047], ["O", "8f", 0.0519, 0.231, 0.9967], ["O", "8f", 0.132, 0.1953, 0.8015], ["O", "8f", 0.1547, 0.3493, 0.5109], ["O", "8f", 0.2164, 0.1455, 0.1691]], "relaxed_in": "r²SCAN+U (U = 1 eV on uranium)", "starting_structure": "a calculated one from the Materials Project"}, "ground_state": {"method": "r²SCAN+U", "program": "dft", "energy_above_hull_meV_per_atom": 0, "magnetic_order": "ferromagnetic", "kind_of_order_is_decided_in_this_method": false}, "notes_on_the_results": {"notes": ["Of the 8.78 that the ions add to the mean permittivity, 2.79 comes from the vibration at 138 cm⁻¹ (kinetic energy 44% O, 41% U and 15% B), 1.31 from that at 145 cm⁻¹ (45% O, 39% U and 15% B) and 1.05 from that at 206 cm⁻¹ (55% O and 36% U). The polar vibrations' mean frequency, weighted by what each adds and taken over inverse squares, is 188 cm⁻¹.", "The lowest optical vibration's kinetic energy is 98% U, and the highest one's 54% B and 46% O.", "Where the gap without exact exchange is narrow or closed, as it is here, HSE06's electronic permittivity can be far off.", "The structure's symmetry forbids piezoelectricity.", "For comparison, the crystal was relaxed again and calculated wholly in PBEsol, with a U of 4 eV on uranium. Its volume there is 1.0% smaller. Its gap on the k-mesh is then 2.86 eV. That gives a mean electronic permittivity of 4.05 and a static one of 23.9, with the lowest vibration at 76 cm⁻¹. That relaxation, and any run in PBEsol with phonons or Berry phases, count in this record's times, but not in its values.", "The remaining notes are on the crystal's structure and ground state.", "The magnetic order is undecided, since the lowest states are too close to rank with confidence.", "The gap depends on the order: in r²SCAN+U and on the same k-points, another state, with opposed spins and no net moment, has a gap that is 0.46 eV wider."]}, "run_times": {"this_property": ["r²SCAN+U finite-difference Γ-point phonons with their ground state (26 atoms, 120 k-points, spin-polarised): 40 min on 16 vCPUs (Intel Xeon).", "r²SCAN+U single point with Berry-phase polarisation, 40 runs (26 atoms, 405 k-points, spin-polarised): 1.7 to 12 min each on 16 vCPUs, summing to 4.9 h.", "HSE06 single point (26 atoms, 45 k-points, spin-polarised): 5.1 min on 16 vCPUs (Intel Xeon).", "HSE06 DFPT permittivity and Born charges with their ground state (26 atoms, 45 k-points, spin-polarised): 40 min on 32 vCPUs (Intel Xeon).", "PBEsol+U single point, 2 runs (26 atoms, 48 k-points, spin-polarised): 53 s to 3.6 min each on 4 vCPUs (AMD EPYC).", "PBEsol+U search for the lowest filling of the orbitals (26 atoms, 12 k-points, spin-polarised, light settings): 2.9 min on 4 vCPUs (AMD EPYC).", "PBEsol+U relaxation, 3 runs (26 atoms, spin-polarised): from 3.0 min (48 k-points, 8 steps) to 4.9 min (200 k-points, 2 steps) on 16 vCPUs (AMD EPYC), summing to 12 min.", "PBEsol+U single point with band energies, 2 runs (26 atoms, 200 k-points, spin-polarised): 54 s (bands at 20 k-points) and 78 s (bands at 92 k-points) on 16 vCPUs (AMD EPYC).", "PBEsol+U DFPT Γ-point phonons, permittivity and Born charges with their ground state (26 atoms, 64 k-points, spin-polarised): 78 min on 16 vCPUs (AMD EPYC).", "Together these used 137 vCPU-hours."]}}